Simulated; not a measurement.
{"formula": "FeSi", "space_group": "P2_13", "property": "relaxed structure and ground state", "method": {"name": "RPBE", "program": "dft", "in_general": "The crystal is relaxed with density functional theory in a plane-wave PAW code, using RPBE, a GGA functional, with spin. DFT starts from a learned potential's guess (PET-MAD or PET-OMat) where that lies near the starting structure, and from the starting structure too where the guess goes far. A few collinear magnetic orders are tried wherever a moment survives, and the relaxation keeps the starting symmetry unless such an order lowers it. All this is at 0 K, for perfectly ordered crystals, without zero-point energy, spin–orbit coupling, a Hubbard U or long-range dispersion forces."}, "structure": {"cell": {"a": 4.475}, "sites": [["Fe", "4a", 0.1142, 0.1142, 0.1142], ["Si", "4a", 0.4093, 0.4093, 0.4093]], "relaxed_in": "RPBE", "starting_structure": "a calculated one from the Materials Project", "before_relaxation": {"space_group": "P2_13", "cell": {"a": 4.402}, "sites": [["Fe", "4a", 0.1131, 0.1131, 0.1131], ["Si", "4a", 0.4087, 0.4087, 0.4087]]}}, "values": {"volume_Å3_per_atom": 11.2, "density_g_per_cm3": 6.22, "formation_energy_eV_per_atom": -0.443, "band_gap_eV": 0.16, "least_direct_gap_eV": 0.18, "magnetic_order": "none"}, "notes_on_the_results": {"notes": ["Relaxed FeSi: space group P2_13, 8 atoms in the primitive cell, 11.20 Å³ per atom, 6.22 g/cm³", "Neighbours: Fe has 7 Si (1 at 2.29, 3 at 2.32 and 3 at 2.52 Å) and 6 Fe at 2.74 Å. Si has 7 Fe (1 at 2.29, 3 at 2.32 and 3 at 2.52 Å). The shortest Si–Si distance is 2.77 Å.", "Formation energy: −0.443 eV per atom, from ferromagnetic bcc Fe (space group Im-3m) and Si (space group Fd-3m).", "Magnetism: no moments.", "This is the lowest state found from 13 collinear starts. With each relaxed and with the full k-points, this state lies 22 meV per Fe below parallel spins.", "Band gap (RPBE): 0.16 eV, indirect, from a point near k = (0.29, 0.07, 0.07) to a point near k = (0.31, 0, 0.21). At their nearest, the two edges' k-points lie 0.23 Å⁻¹ apart. The least direct gap is 0.18 eV, at a point near k = (0.36, 0.14, 0.02). Here k is in the reciprocal axes of the conventional cell."]}, "run_times": {"this_calculation": ["RPBE single point, 15 runs: from 2 s (8 atoms, 128 k-points, light settings) to 1.8 min (16 atoms, 64 k-points, spin-polarised, light settings) on 4 vCPUs, summing to 9.3 min.", "RPBE single point, 6 runs (spin-polarised): from 30 s (8 atoms, 1,024 k-points) to 7.8 min (16 atoms, 216 k-points, light settings) on 16 vCPUs (Intel Xeon), summing to 16 min.", "RPBE relaxation, 2 runs (8 atoms): 14 s (250 k-points, 6 steps) and 61 s (432 k-points, spin-polarised, 8 steps) on 4 vCPUs (Intel Xeon).", "RPBE relaxation, 2 runs (16 atoms, 180 k-points, spin-polarised, 9 steps): 2.8 to 5.7 min each on 16 vCPUs.", "RPBE single point with band energies, 2 runs (8 atoms, 250 k-points): 8 s (bands at 53 k-points) and 25 s (bands at 100 k-points) on 4 vCPUs (Intel Xeon).", "Together these used 7.3 vCPU-hours."]}}